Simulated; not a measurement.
{"series": "The step along [-12-10] (that of faces tilted towards (0001)) between (10-11) terraces, on the (20-23) faces of hcp crystals", "what_changes": "the crystal", "about": "These values are gathered from the members' own records, and the series may have further members that aren't given here. A pair of members is compared in the methods that have both. The methods disagree on it if two put it in opposite orders, each by more than any stated margin, and it's otherwise too close to tell if one is within that margin. Signs are counted likewise. A percentage is null where the mean size is within the margin. Agreement between methods doesn't show that they're right.", "quantities": [{"quantity": "the step's energy, in meV/Å, with its lowest ending", "methods_and_checks": [{"for": ["Co"], "about": "Single points in VASP on PBEsol's structures, each stretched to the method's own bulk lattice, at 0 K and with no reconstruction. The slabs are about 18 Å thick, with 0.3 eV of smearing. The method missed our check against 13 measured step energies: r²SCAN+rVV10 was within 20% on Cu, Ag, Pt and Pb, but far off on TiN(111) and Nb(110). Its dipoles were 28% and 76% under two measured ones. For cobalt, r²SCAN+rVV10 may be unreliable. Unlike PBEsol, RPBE and the LDA, it puts the fcc crystal below the hcp one in our runs, and its energies of steps on fcc Co(100) are 53 to 71% above PBEsol's."}, {"for": ["Ru"], "about": "Single points in VASP on PBEsol's structures, each stretched to the method's own bulk lattice, at 0 K and with no reconstruction. The slabs are about 18 Å thick, with 0.3 eV of smearing. The method missed our check against 13 measured step energies: r²SCAN+rVV10 was within 20% on Cu, Ag, Pt and Pb, but far off on TiN(111) and Nb(110). Its dipoles were 28% and 76% under two measured ones."}], "members": [{"member": "Co", "note": "Of the first ending: The single points leave forces of up to 0.51 eV/Å in r²SCAN+rVV10, so relaxing further in that method would change the energy more than usual.", "r²SCAN+rVV10": 96.8, "PBEsol": 105.3, "RPBE": 77.7, "LDA": 118.3}, {"member": "Ru", "r²SCAN+rVV10": 144.0, "PBEsol": 149.0, "RPBE": 113.5, "LDA": 158.4}], "agreement": {"margin": 3.0, "all methods": {"on_each_member's_sign": {"agree": 2, "disagree": 0}, "on_each_pair's_order": {"agree": 1, "disagree": 0}}, "PBEsol against r²SCAN+rVV10": {"on_each_member's_sign": {"agree": 2, "disagree": 0}, "on_each_pair's_order": {"agree": 1, "disagree": 0}, "mean_difference": 6.75, "mean_absolute_difference_as_percent_of_the_mean_size": 5.6, "mean_absolute_difference_in_changes_between_members_as_percent_of_their_mean_size": 7.4}, "RPBE against r²SCAN+rVV10": {"on_each_member's_sign": {"agree": 2, "disagree": 0}, "on_each_pair's_order": {"agree": 1, "disagree": 0}, "mean_difference": -24.8, "mean_absolute_difference_as_percent_of_the_mean_size": 20.6, "mean_absolute_difference_in_changes_between_members_as_percent_of_their_mean_size": 24.2}, "LDA against r²SCAN+rVV10": {"on_each_member's_sign": {"agree": 2, "disagree": 0}, "on_each_pair's_order": {"agree": 1, "disagree": 0}, "mean_difference": 18.0, "mean_absolute_difference_as_percent_of_the_mean_size": 14.9, "mean_absolute_difference_in_changes_between_members_as_percent_of_their_mean_size": 15.0}}}, {"quantity": "the step's dipole, in debye for each period, with its lowest ending", "methods_and_checks": [{"for": ["Co"], "about": "Single points in VASP on PBEsol's structures, each stretched to the method's own bulk lattice, at 0 K and with no reconstruction. The slabs are about 18 Å thick, with 0.3 eV of smearing. The method missed our check against 13 measured step energies: r²SCAN+rVV10 was within 20% on Cu, Ag, Pt and Pb, but far off on TiN(111) and Nb(110). Its dipoles were 28% and 76% under two measured ones. For cobalt, r²SCAN+rVV10 may be unreliable. Unlike PBEsol, RPBE and the LDA, it puts the fcc crystal below the hcp one in our runs, and its energies of steps on fcc Co(100) are 53 to 71% above PBEsol's."}, {"for": ["Ru"], "about": "Single points in VASP on PBEsol's structures, each stretched to the method's own bulk lattice, at 0 K and with no reconstruction. The slabs are about 18 Å thick, with 0.3 eV of smearing. The method missed our check against 13 measured step energies: r²SCAN+rVV10 was within 20% on Cu, Ag, Pt and Pb, but far off on TiN(111) and Nb(110). Its dipoles were 28% and 76% under two measured ones."}], "members": [{"member": "Co", "note": "Of the first ending: The single points leave forces of up to 0.51 eV/Å in r²SCAN+rVV10, so relaxing further in that method would change the energy more than usual.", "r²SCAN+rVV10": 0.093, "PBEsol": 0.135, "RPBE": 0.121, "LDA": 0.129}, {"member": "Ru", "r²SCAN+rVV10": 0.182, "PBEsol": 0.175, "RPBE": 0.163, "LDA": 0.171}], "agreement": {"margin": 0.02, "all methods": {"on_each_member's_sign": {"agree": 2, "disagree": 0}, "on_each_pair's_order": {"agree": 1, "disagree": 0}}, "PBEsol against r²SCAN+rVV10": {"on_each_member's_sign": {"agree": 2, "disagree": 0}, "on_each_pair's_order": {"agree": 1, "disagree": 0}, "mean_difference": 0.0175, "mean_absolute_difference_as_percent_of_the_mean_size": 17.8, "mean_absolute_difference_in_changes_between_members_as_percent_of_their_mean_size": 55.1}, "RPBE against r²SCAN+rVV10": {"on_each_member's_sign": {"agree": 2, "disagree": 0}, "on_each_pair's_order": {"agree": 1, "disagree": 0}, "mean_difference": 0.0045, "mean_absolute_difference_as_percent_of_the_mean_size": 17.1, "mean_absolute_difference_in_changes_between_members_as_percent_of_their_mean_size": 52.8}, "LDA against r²SCAN+rVV10": {"on_each_member's_sign": {"agree": 2, "disagree": 0}, "on_each_pair's_order": {"agree": 1, "disagree": 0}, "mean_difference": 0.0125, "mean_absolute_difference_as_percent_of_the_mean_size": 17.1, "mean_absolute_difference_in_changes_between_members_as_percent_of_their_mean_size": 52.8}}}]}